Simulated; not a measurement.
{"formula": "C12H22Si2", "space_group": "P2_1/c", "property": "spin–orbit splittings at the band edges", "method": {"name": "r²SCAN with spin–orbit coupling", "program": "dft", "known_error": "In our tests on 11 semiconductors with no atom heavier than tellurium, r²SCAN's split-off energies were typically 5% under the measured ones (in Carrier and Wei, arXiv:cond-mat/0403409), while its gaps are usually too narrow, and its spin splittings have had only one test against measurement (Sakano et al., arXiv:1205.3005)."}, "notes": ["The bands, and so the gap, were made self-consistent with spin–orbit coupling, with no atom moved.", "The crystal has an inversion, which with time reversal keeps every level twofold, so no band's spins are split.", "Coordinates of k are in the reciprocal axes of the conventional cell.", "The remaining notes are on the crystal's structure and ground state.", "In a crystal of molecules, the gap in r²SCAN+rVV10 was typically 35 to 45% narrower than by G₀W₀ in our tests."], "structure": {"cell": {"a": 6.4, "b": 10.296, "c": 11.477, "beta": 117.49}, "sites": [["Si", "4e", 0.1043, 0.2214, 0.2288], ["C", "4e", 0.0412, 0.096, 0.0978], ["C", "4e", 0.1647, 0.7519, 0.2511], ["C", "4e", 0.1847, 0.546, 0.4804], ["C", "4e", 0.1961, 0.1231, 0.6811], ["C", "4e", 0.2245, 0.0477, 0.0757], ["C", "4e", 0.3469, 0.1605, 0.3873], ["H", "4e", 0.0608, 0.0884, 0.586], ["H", "4e", 0.1279, 0.6736, 0.6764], ["H", "4e", 0.2223, 0.6647, 0.2197], ["H", "4e", 0.2216, 0.049, 0.7547], ["H", "4e", 0.3104, 0.7133, 0.8424], ["H", "4e", 0.3329, 0.5816, 0.4678], ["H", "4e", 0.3035, 0.0659, 0.4137], ["H", "4e", 0.3611, 0.133, 0.6754], ["H", "4e", 0.4029, 0.083, 0.1352], ["H", "4e", 0.3725, 0.2288, 0.4657], ["H", "4e", 0.5141, 0.1513, 0.3837]], "relaxed_in": "r²SCAN+rVV10", "starting_structure": "a measured one from the Crystallography Open Database"}, "values": {"r²SCAN_gap_without_the_coupling_eV": 4.56, "r²SCAN_gap_with_the_coupling_eV": 4.56, "valence_top_at": "Γ", "conduction_bottom_at": "zone-boundary point k = (0.5, 0, 0)", "valence_spin_splitting_meV": 0, "valence_spin_splitting_coefficient_α_eV_Å": 0, "conduction_spin_splitting_meV": 0, "conduction_spin_splitting_coefficient_α_eV_Å": 0}, "ground_state": {"method": "r²SCAN+rVV10", "program": "dft", "energy_above_hull_meV_per_atom": 77, "magnetic_order": "none"}, "notes_on_the_results": {"notes": ["Without the coupling, neither edge is a threefold level that lies clear of the other bands, so no split-off energy is given.", "The remaining notes are on the crystal's structure and ground state.", "Its volume ends 6% smaller than in the measured structure from which it began. The calculation leaves out thermal and zero-point expansion."]}, "run_times": {"this_property": ["r²SCAN single point, 2 runs (72 atoms): 5 s (16 k-points) and 9 s (60 k-points) on 16 vCPUs (AMD EPYC).", "r²SCAN single point with band energies, 2 runs (72 atoms, 16 k-points): 18 s (bands at 19 k-points) and 29 s (bands at 69 k-points) on 16 vCPUs (Intel Xeon).", "r²SCAN+SOC single point with band energies (72 atoms, 16 k-points, with a search for the band edges over many further k-points): 45 s on 16 vCPUs (Intel Xeon).", "Together these used 28 vCPU-minutes."]}}